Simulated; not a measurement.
{"property": "capture of carriers at a defect's level", "host": "β-Ga₂O₃", "formula": "Ga2O3", "space_group": "C2/m", "defect": "Be on a site of Ga next to N on a site of O", "symbol": "Be_Ga–N_O", "level": "(-1/-2)", "lies_on": "site 1 of Ga's 2 kinds (4 O at a mean 1.84 Å in the crystal) and site 3 of O's 3 kinds (3 Ga at a mean 1.87 Å in the crystal)", "method": "Every value is calculated by DFT, and not measured, in our plane-wave PAW DFT code. Each is under its method's name: the screened hybrid HSE06; DD-r²SCAN, which is r²SCAN with a share of 1/ε∞ = 0.265 of unscreened exact exchange; the middle-range hybrid HISS; or plain r²SCAN, whose gap is too narrow. The cell has 170 sites, on r²SCAN's lattice, with one mean-value k-point and smooth cutoffs centred on 510 eV (HSE06 and HISS) and 540 eV (DD-r²SCAN and r²SCAN). Each charge's start came from a search of many sites, shapes and spins in r²SCAN and HSE06, on an earlier build. HSE06 relaxed those starts. To find two states that a downhill path joins, one charge's structure is then given the other charge and relaxed. Each method relaxed both states at those spins, and followed each along the line through the minima, with closed shells kept unpolarised. Lower electronic states were searched for at both minima's structures, and not at the other points. The points take a looser SCF tolerance than the default, which moved a test's energy by under 0.2 meV. Where the carrier leaves its orbital on the defect, the difference of the two curves is extended as a straight line. Levels have Kumagai and Oba's correction (Phys. Rev. B 89, 195205), and count from that method's own band edges. The ions beyond the cell are added, as a second vibration that a point charge displaces, to the relaxation energies, Huang–Rhys factors, light, barriers and cross-sections. Cross-sections follow Alkauskas, Yan and Van de Walle (Phys. Rev. B 90, 075202), on each method's anharmonic curves. All take HSE06's electron–phonon coupling with the bands within 26 meV of the edge, uncorrected for the cell's charge, and a point charge's Sommerfeld factor at HSE06's harmonic mean mass. That analysis is by our own code. There is no spin–orbit coupling, dispersion term, vibrational entropy or narrowing of the gap by vibrations.", "lab_check": {"result": "This kind missed most of the marks that were set before it was compared with measurements. Only its levels passed. The figures are HSE06's, mostly for Si, Ge and GaN, and no gate oxide or silicon nitride was checked.", "levels": "Passed in HSE06 and DD-r²SCAN, and missed in the other two. 55 of 57 were found, and missed by 0.13 eV on average (10% of the gap), and by up to 0.67. DD-r²SCAN's missed by 0.13, HISS's by 0.18 and r²SCAN's by 0.28. Differences within a host missed by 0.14 eV, which is 90% of their mean size, though those over 0.2 eV had the right sign in 93% of pairs. The only three in oxides (Ga₂O₃ and ZnO) were all about 0.4 eV too shallow (34 to 71% of their depth). HSE06's gaps of GaN and AlN are 8% too narrow, and the other hybrids' 5 to 16% too wide. Oxides' gaps may be further off.", "relaxation_energies": "Missed. 20 were too large by 0.17 eV on average (53% of the measured mean), as an offset and not a factor, and the other hybrids' were larger still. In GaN about 0.07 eV of that comes from how the measured ones are defined. Changes within a host were good to 28%, and those over 0.1 eV had the right sign in 96% of pairs. Ten phonon energies were 37% too low, largely as they leave out the ions beyond the cell.", "light": "Missed. All 16 energies were too low, by 0.45 eV on average (17%; DD-r²SCAN's missed by 12% and HISS's by 11%) and by up to 1.3 in ZnO, though changes over 0.2 eV within a host all had the right sign. Ten widths in GaN were within 11% on average, but their order was unreliable.", "cross_sections": "Missed badly. 30 of 44 got a value. The 16 that release under three times their relaxation energy were off by a median factor of 10, and by up to 10⁵. The other 14 were off by a median factor of about 6,000, and by up to 10¹⁰ or more, nearly all too low, as were all 7 at attractive centres.", "barriers": "Missed. The cross-sections' own had a value for only 11, which missed by 0.02 eV on average, or as much as their size. Of the 16 classical barriers on the curves, 8 were under 0.1 eV, and the rest were 0.12 to 2.3 eV. So a high barrier or a small cross-section here doesn't show that the real capture is slow."}, "known_error": "A random sample, of 69 levels of 25 defects, was repeated in HSE06 in a cell about twice as large, at one k-point. In gaps over 2 eV the levels moved by 0.3% of the gap on average, the relaxation energies by 1.5% of their mean and the barriers by 5% of theirs. In narrower gaps those were 1.3%, 7% and 27%, the last mostly in a few cases. Cross-sections typically moved under twofold, but at worst by over 10⁵ (in Ge). By the later, fuller set of those repeats, about one in nine distances between the minima, and one in seven Huang–Rhys factors, moved by 10% or more. Searching 26 crossings in all coordinates changed their barriers by about 20% of their mean, and lowered 5 by over 0.1 eV. In a small cell, VASP's HSE06 repeated 172 sums of the two relaxation energies to 0.3% of their mean in the wider gaps, and to 0.5% in the narrower. In one more it ended in another electronic state, and was 55% higher. A barrier that rests on an extended curve is rough. Searching 61 defects again, with three times the random moves, found a lower state at 7 of their 183 stable charges (4%).", "definitions": "Q is the mass-weighted distance along the straight line from the higher charge's minimum (x = 0) to the lower's (x = 1). A charge's relaxation energy is its energy at the other's structure above its own minimum. Its phonon energy is from the cell's curvature along Q about that minimum, and its Huang–Rhys factor counts the phonons in its relaxation. A barrier on the curves is the least classical energy at which the two states meet, with the carrier at its band's edge. Tunnelling or a crossing off the line can make a real activation energy far lower, and a repulsive centre's field adds to it. Marcus's is (released − λ)²/4λ, for the mean relaxation energy λ, where the two are within twofold. A capture is inverted if it releases more than the final charge's relaxation energy. Light's energies are vertical ones, between the level and that band's edge. They're given where they lie in the gap and both charges keep the carrier on the defect, and don't show that it glows. A width is at half height, for a Gaussian. It takes one vibration along the line for all those in the cell, and so is narrower than they would give wherever soft and stiff ones both take part. A cross-section is for direct capture by many phonons alone, into one final structure, and is the coefficient over √(3kT/m), with the density-of-states mass. It leaves out capture through excited or hydrogen-like states, other vibrations, Auger capture and light, so a real one can be far larger. The carrier is taken to be in its band, though many oxides trap holes by themselves. A host's atom between the sites, with an empty site beside it, has sometimes just swung aside by about 1 Å, with its bonds whole. A small v is a vacancy.", "notes_with_values_in_HSE06_unless_they_name_another_method": ["In this host HSE06 traps a hole with no defect, about 0.24 eV from its band's edge. So a defect binds one only by as much as its level is deeper than that.", "Some of these results are doubtful; see the notes after them."], "band_gap_eV": {"HSE06": 4.21, "DD-r²SCAN": 5.54, "HISS": 5.39, "r²SCAN": 3.02}, "level_above_valence_band_eV": {"HSE06": 3.84, "DD-r²SCAN": 4.71, "HISS": 4.59, "r²SCAN": 3.02}, "distance_between_the_minima_u½Å": {"HSE06": 2.1, "DD-r²SCAN": 2.44, "HISS": 2.48, "r²SCAN": 1.82}, "longest_move_of_an_atom_Å": {"HSE06": 0.26, "DD-r²SCAN": 0.35, "HISS": 0.35, "r²SCAN": 0.18}, "part_of_each_relaxation_energy_from_ions_beyond_the_cell_eV": 0.3, "states": [{"charge": -1, "net_spin_μB": 1, "structure_in_HSE06": "One Be lies on a 4-fold site of Ga, with 3 O at 1.64 to 1.81 Å and 1 N at 1.71 Å. One N lies on a 3-fold site of O, with 1 Be at 1.71 Å and 2 Ga at 1.87 to 1.95 Å. Those two atoms are 1.71 Å apart.", "relaxation_energy_eV": {"HSE06": 1.19, "DD-r²SCAN": 1.26, "HISS": 1.29, "r²SCAN": 1.06}, "phonon_energy_meV": {"HSE06": 44, "DD-r²SCAN": 41, "HISS": 41, "r²SCAN": 45}, "Huang_Rhys_factor": {"HSE06": 24.0, "DD-r²SCAN": 27.0, "HISS": 28.0, "r²SCAN": 21.0}}, {"charge": -2, "net_spin_μB": 0, "structure_in_HSE06": "One Be lies 0.30 Å from a 4-fold site of Ga, with 1 N at 1.60 Å and 2 O at 1.63 to 1.65 Å. One N lies on a 3-fold site of O, with 1 Be at 1.60 Å and 2 Ga at 1.80 to 1.84 Å. Those two atoms are 1.60 Å apart.", "relaxation_energy_eV": {"HSE06": 1.13, "DD-r²SCAN": 1.24, "HISS": 1.27, "r²SCAN": 0.98}, "phonon_energy_meV": {"HSE06": 41, "DD-r²SCAN": 38, "HISS": 38, "r²SCAN": 44}, "Huang_Rhys_factor": {"HSE06": 24.0, "DD-r²SCAN": 29.0, "HISS": 30.0, "r²SCAN": 19.0}}], "electron_capture": {"reaction": "Be_Ga–N_O(-1) + e⁻ → Be_Ga–N_O(-2)", "centre": "repulsive", "energy_released_eV": {"HSE06": 0.37, "DD-r²SCAN": 0.83, "HISS": 0.8, "r²SCAN": 0.0}, "barrier_on_the_curves_eV": {"DD-r²SCAN": 0.04, "HISS": 0.05}, "Marcus's_barrier_eV": {"HSE06": 0.13, "DD-r²SCAN": 0.03, "HISS": 0.04, "r²SCAN": 0.25}, "absorbed_light_that_frees_the_carrier_eV": {"HSE06": 1.56, "DD-r²SCAN": 2.09, "HISS": 2.1, "r²SCAN": 1.07}, "doubts_on_the_cross_section": "With the coupling at Be_Ga–N_O(-1) instead, HSE06 gives 4.8e-19 cm².", "direct_multiphonon_cross_section_at_300_K_cm²": {"HSE06": 8e-21, "DD-r²SCAN": 5e-19, "HISS": 3.3e-19, "r²SCAN": 4e-23}, "its_range_among_the_hybrids_in_decades": 1.8, "in_HSE06": {"coupling_eV_per_u½Å": 0.0031, "coupling_taken_at": "Be_Ga–N_O(-2)", "Sommerfeld_factor_at_300_K": 0.029, "coefficient_at_300_K_cm³_per_s": 1.8e-13, "cross_section_cm²": {"150 K": 5.5e-22, "450 K": 3.5e-20}, "its_activation_energy_near_300_K_eV": 0.1}}, "hole_capture": {"reaction": "Be_Ga–N_O(-2) + h⁺ → Be_Ga–N_O(-1)", "centre": "attractive", "energy_released_eV": {"HSE06": 3.84, "DD-r²SCAN": 4.71, "HISS": 4.59, "r²SCAN": 3.02}, "barrier_on_the_curves_eV": {"DD-r²SCAN": "over 2.5", "HISS": "over 2.5"}, "Marcus's_barrier_eV": {"HSE06": 1.55, "DD-r²SCAN": 2.41, "HISS": 2.12, "r²SCAN": 0.98}, "emitted_light_eV": {"HSE06": 2.65, "DD-r²SCAN": 3.45, "HISS": 3.29, "r²SCAN": 1.95}, "its_width_at_0_K_eV": {"HSE06": 0.57, "DD-r²SCAN": 0.56, "HISS": 0.56, "r²SCAN": 0.56}, "doubts_on_the_cross_section": "In HSE06 the capture releases over three times its relaxation energy, where one vibration gives far too little, and other routes usually take over. An attractive centre often captures much faster through its hydrogen-like states.", "direct_multiphonon_cross_section_at_300_K_cm²": {"HSE06": "under 1e-24", "DD-r²SCAN": "under 1e-24", "HISS": "under 1e-24", "r²SCAN": 6.1e-21}, "in_HSE06": {"coupling_eV_per_u½Å": 0.034, "coupling_taken_at": "Be_Ga–N_O(-1)", "Sommerfeld_factor_at_300_K": 56.0}}, "agreement_between_methods": {"the_level_lies": {"in the gap's upper half": "HSE06, DD-r²SCAN, HISS and r²SCAN"}, "the_lower_barrier_on_the_curves_is": {"the electron's": "HSE06, DD-r²SCAN, HISS and r²SCAN"}, "the_electron's_capture_is": {"not inverted": "HSE06, DD-r²SCAN, HISS and r²SCAN"}, "the_hole's_capture_is": {"inverted": "HSE06, DD-r²SCAN, HISS and r²SCAN"}, "range_of_λ_among_the_hybrids_as_percent_of_its_mean": 10}, "atoms_in_HSE06": {"orbital_that_takes_the_carrier": "By Löwdin's projections at x = 0.5 and one k-point, which can make like atoms differ, it has 78% on N1 (mostly p), and 1% on the half of the atoms that is furthest from the defect.", "bonds_and_near_distances_that_change_most_Å_from_-1_to_-2": ["O3–Be1 1.810 → 2.180", "Be1–N1 1.712 → 1.599", "Ga2–N1 1.948 → 1.838", "Ga2–O5 2.130 → 2.207", "O3–Ga3 2.071 → 1.995", "Ga1–N1 1.873 → 1.800"], "columns": "atom | place at x = 0, in Å from the defect's middle | move to x = 1, in Å | moments at x = 0 and 1, in μB | Bader charges likewise", "nearest_atoms": ["Be1 | -0.46 0.71 -0.15 | 0.22 -0.06 -0.14 | 0.03 0.00 | 1.75 1.75", "N1 | 0.46 -0.71 0.15 | 0.05 0.01 -0.01 | 0.78 0.00 | -1.29 -1.85", "O1 | 0.44 2.06 0.13 | 0.04 0.00 -0.04 | 0.00 0.00 | -1.44 -1.44", "O2 | -0.90 0.67 -1.76 | 0.02 0.02 -0.04 | 0.02 0.00 | -1.44 -1.45", "O3 | -1.77 0.67 1.09 | -0.08 0.00 0.09 | 0.01 0.00 | -1.42 -1.37", "Ga1 | -0.49 -2.30 -0.13 | 0.06 0.08 0.02 | 0.03 0.00 | 1.90 1.86", "Ga2 | 2.38 -0.84 0.46 | -0.06 0.00 -0.05 | 0.03 0.00 | 1.98 1.93", "O4 | -0.06 -0.88 2.82 | -0.05 -0.01 0.16 | 0.04 0.00 | -1.33 -1.34", "O5 | 2.25 -2.41 1.90 | 0.01 -0.04 0.02 | 0.00 0.00 | -1.35 -1.35", "Ga3 | -1.97 -0.84 2.49 | 0.00 0.01 -0.01 | 0.00 0.00 | 2.04 2.04"]}, "curves_in_HSE06": {"columns": "x | Q in u½Å | the cell's energy in eV above its own minimum, of Be_Ga–N_O(-1) | of Be_Ga–N_O(-2). Brackets mark a point that the curve leaves out, as one charge's electrons are changing their state there or before it, and a dash one that wasn't obtained.", "points": ["-1.32 | -2.78 | 2.673 | (4.848)", "-1.04 | -2.18 | 1.456 | (3.519)", "-0.73 | -1.54 | 0.641 | (2.464)", "-0.39 | -0.81 | 0.161 | 1.582", "0.00 | 0.00 | 0.000 | 0.836", "0.25 | 0.52 | 0.060 | 0.475", "0.75 | 1.57 | 0.509 | 0.054", "1.00 | 2.10 | 0.889 | 0.000", "1.40 | 2.94 | 1.720 | 0.147", "1.81 | 3.80 | 2.837 | 0.611", "2.22 | 4.65 | 4.216 | 1.411", "2.63 | 5.52 | (5.850) | 2.611"]}, "host_crystal": {"primitive_cell_Å": ["0.0000 3.0398 0.0000", "-1.3888 0.0000 5.6410", "6.1283 -1.5199 0.0022"], "supercell_matrix": [[-2, -2, -1], [-4, 1, 0], [1, -1, -2]], "nearest_image_Å": 12.6, "means_over_directions_in_r²SCAN": {"optical_permittivity": 3.78, "static_permittivity": 11.0, "mean_longitudinal_optical_phonon_meV": 80}, "masses_of_one_band_and_valley_in_HSE06": {"electron": {"density_of_states": 0.27, "harmonic_mean": 0.27}, "hole": {"density_of_states": 3.7, "harmonic_mean": 3.6}}}, "notes_on_the_results": {"notes_with_values_in_HSE06_unless_they_name_another_method": ["This Be_Ga–N_O(-2) lies 0.52 eV above the lowest that was found at that charge, which lies on site 1 of Ga's 2 kinds (4 O at a mean 1.84 Å in the crystal) and site 2 of O's 3 kinds (4 Ga at a mean 2.01 Å in the crystal). The level between the two charges' lowest states, which needs a change of site, is at 3.32 eV from the valence band's edge.", "In the search for starts this pair at -1 and -2 lay above its separated parts at every Fermi level, so there it isn't bound, and would last only while they can't move."]}, "run_times": ["HSE06 relaxation and search for lower electronic states in our DFT code, 4 runs (170 atoms): 29 to 48 s each on one H100.", "HSE06 in our DFT code: both charges' relaxations, the points of both curves, and the searches for lower electronic states (170 atoms): 190 s on one H100.", "HSE06 relaxation of the perfect supercell, and band edges in the primitive cell, in our DFT code (170 atoms): 19 s on one H200.", "HSE06 electron–phonon couplings with the band edges in our DFT code (170 atoms): 176 s on one H100.", "DD-r²SCAN in our DFT code: both charges' relaxations, the points of both curves, and the searches for lower electronic states (170 atoms): 261 s on one H100.", "DD-r²SCAN relaxation of the perfect supercell, and band edges in the primitive cell, in our DFT code (170 atoms): 17 s on one H200.", "HISS in our DFT code: both charges' relaxations, the points of both curves, and the searches for lower electronic states (170 atoms): 350 s on one H100.", "HISS relaxation of the perfect supercell, and band edges in the primitive cell, in our DFT code (170 atoms): 51 s on one H200.", "r²SCAN in our DFT code: both charges' relaxations, the points of both curves, and the searches for lower electronic states (170 atoms): 1,142 s on 32 vCPUs (AMD EPYC 9755).", "r²SCAN relaxation of the perfect supercell, and band edges in the primitive cell, in our DFT code (170 atoms): 20 s on 32 vCPUs (AMD EPYC)."]}